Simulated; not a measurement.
{"property": "formation energy and charge levels of a defect in a 2D semiconductor or insulator", "host": "monolayer MoSi₂N₄ (MoSi₂N₄ type (α₁))", "formula": "MoSi2N4", "defect": "S on an inner site of N", "symbol": "S_N(inner)", "series": ["Atoms on an inner site of N, in monolayer MoSi₂N₄, with what is put in changing", "Monolayers with S on the site of an anion, with the host changing"], "method": "Plane-wave PAW DFT in our DFT code, on a free-standing monolayer that repeats only in its plane, with no symmetry and no vibrations. r²SCAN+rVV10 made 60 rough relaxations in a cell of 112 sites at one k-point, from different sites, remade bonds, random moves and net spins, and from the lowest neutral shapes among 120 relaxations in a learned potential. The search had no starts from the learned potential PET-MAD. In 3,051 other cases its starts gave a neutral form over 0.1 eV (4% of a typical gap) below the other first starts' in 1.0%, and such a form of another defect in 2.4%. That test covered only neutral states. r²SCAN+rVV10 relaxed the lowest few at each charge in the main cell of 252 sites at Γ, and HSE06, which has no dispersion here, relaxed the lowest few of those, and each charge's shape at the next. r²SCAN+rVV10 also tried HSE06's lowest. rev-vdW-DF2 relaxed only r²SCAN+rVV10's lowest, or failing that HSE06's. Each of these three functionals has its own lattice, which is held. Forces were brought under 0.025 eV/Å. The charges from −2 to +2 were tried. The screened hybrid is a single point on HSE06's structure. It is r²SCAN with a share of exact exchange that follows the sheet's calculated screening, from 10% at short range to 100% at long range. Spin–orbit coupling is only in the values that name it, which are single points with any moment along the normal. Each listed charge's lowest state in the main cell was tested by our DFT code's search for lower electronic states. A charged cell is corrected to a lone defect by our own form of the dielectric-slab correction (after Komsa and others, Phys. Rev. X 4, 031044), with r²SCAN+rVV10's static polarisabilities and the far atoms' potentials.", "lab_check_and_known_error": "This kind missed its lab check for levels, sites and ionisation energies, and passed it for the type of doping. The levels were measured by tunnelling in Mo and W dichalcogenides on substrates, while these sheets are free, and are themselves uncertain by 0.1 to 0.35 eV. With spin–orbit shifts added, HSE06's one-electron levels missed 21 measured depths by 0.30 eV on average (14% of the gap, against a mark of 10%), mostly by being shallower, and ordered 87% of clearly different pairs rightly. Its charge transition levels missed 12 by 0.29 eV (15%), the screened hybrid's by 0.27 (14%), and both ordered only 55% rightly. HSE06 had the measured type of doping in 24 of 26 cases, and the site, shape or spin in 10 of 14, some of them measured on thicker crystals, and two hosts' ionisation energies missed by 3% on average. Before doubtful measurements were set aside those were 25 of 29, 10 of 15 and, for three hosts, 6%. No formation energy was checked against a measurement. In r²SCAN+rVV10, and mostly in Mo and W dichalcogenides, a cell about twice as large moved formation energies and levels by 0.02 eV on average (under 1% of the mean energy or gap), though a shallow carrier's can move by 0.2. In that functional VASP repeated 49 formation energies to 0.02 eV on average (0.7% of their mean size), and 99 levels to under 0.01 eV (0.3% of the gap). In 59 cases from across this kind, a search with three times the starts found an HSE06 state that was over 0.1 eV lower (4% of a typical gap) at 10 of 195 charges, by up to 0.85 eV, though at none in a Mo or W dichalcogenide.", "definitions": "A defect counts as named while its guests stay near their sites and no other atom leaves its own by most of a bond. Other defects of the same atoms, such as swaps, weren't searched in full. Charge transition levels are thermodynamic, between the lowest shapes and spins found at each charge, and include the weakly screened energy of charging a sheet in vacuum. Of the band gaps, only the screened hybrid's and G₀W₀'s have that energy too, so a level just beyond another method's edge (a negative depth) can be inside a free sheet's gap. The screened hybrid's depths can be a few tenths of an eV too large, as its gap is mostly wider than G₀W₀'s and lacks spin–orbit coupling. A substrate or a dielectric would narrow the gap, and make donors and acceptors shallower. A carrier spreads over the cell if its mean weight on the outer half of the atoms is over 60% of that on all. A charge that is only such a carrier isn't counted, and a method that doesn't hold a charge has no value for its levels. A defect that is positive at mid-gap acts as a donor, and one that is negative as an acceptor, while a neutral one may still be a deep trap. There two charges are given where a level lies within 0.1 eV, and a neutral defect's spread carrier counts as given up. The screening length is 2π times the in-plane polarisability. One-electron levels are Kohn–Sham eigenvalues above that method's valence band, aligned by the far atoms with no charge correction. They're among the ten bands on either side of the last filled one, less those that spread over the cell. Without spin or spin–orbit coupling each holds two electrons. HSE06's solid reservoirs have r²SCAN+rVV10's cells, which are scaled to its own minimum unless they hold layers, chains or molecules. In a limit that is rich in one of the host's elements, the monolayer sets the other's, and no further compound is considered. A method in which the monolayer is unstable against its elements has no such limits. Heights count from the bent sheet, and nearest atoms are in Å from the defect's middle, with z along the normal. Moments are Hirshfeld's. A small v is a vacancy.", "notes": ["At the charge +2, r²SCAN+rVV10 didn't hold a further hole at the defect.", "At the charge -2, r²SCAN+rVV10 didn't hold a further electron at the defect."], "host_values": {"lattice_constants_Å": {"HSE06": [2.883], "r²SCAN+rVV10": [2.89], "rev-vdW-DF2": [2.903]}, "bonds_in_HSE06_Å": {"Si–N": [1.73, 1.74], "Mo–N": [2.07]}, "band_gap_eV": {"HSE06": 2.28, "screened hybrid": 2.85, "r²SCAN+rVV10": 1.9, "rev-vdW-DF2": 1.77, "r²SCAN+rVV10 with spin–orbit coupling": 1.9, "G₀W₀ from r²SCAN, on HSE06's structure": 2.65}, "valence_band_from_the_vacuum_eV": {"HSE06": -5.79, "screened hybrid": -6.03, "r²SCAN+rVV10": -5.47, "rev-vdW-DF2": -5.58, "r²SCAN+rVV10 with spin–orbit coupling": -5.47}, "static_screening_length_in_r²SCAN+rVV10_Å": 49.4, "formation_energy_eV_per_formula_unit": {"HSE06": -7.01, "r²SCAN+rVV10": -7.9, "rev-vdW-DF2": -7.17}}, "formation_energy_when_neutral_eV": {"from α-S and N₂ gas": {"HSE06": 3.12, "r²SCAN+rVV10": 3.26, "rev-vdW-DF2": 3.01}}, "charge_with_the_Fermi_level_at_mid_gap": {"HSE06": "+1", "screened hybrid": "+1 or 0", "r²SCAN+rVV10": "+1 or 0", "rev-vdW-DF2": "+1 or 0"}, "charges_stable_within_the_gap": {"HSE06": [1, 0, -1], "screened hybrid": [1, 0, -1]}, "charge_transition_levels": [{"transition": "(+1/0)", "from_the_vacuum_eV": {"HSE06": -4.51, "screened hybrid": -4.56, "r²SCAN+rVV10": -4.58, "rev-vdW-DF2": -4.79, "r²SCAN+rVV10 with spin–orbit coupling": -4.58}, "above_the_valence_band_eV": {"HSE06": 1.29, "screened hybrid": 1.47, "r²SCAN+rVV10": 0.89, "rev-vdW-DF2": 0.79, "r²SCAN+rVV10 with spin–orbit coupling": 0.89}, "below_the_conduction_band_eV": {"HSE06": 0.99, "screened hybrid": 1.38, "r²SCAN+rVV10": 1.01, "rev-vdW-DF2": 0.98, "r²SCAN+rVV10 with spin–orbit coupling": 1.01}}, {"transition": "(0/-1)", "from_the_vacuum_eV": {"HSE06": -3.98, "screened hybrid": -3.87, "r²SCAN+rVV10": -3.93, "rev-vdW-DF2": -4.44, "r²SCAN+rVV10 with spin–orbit coupling": -3.93}, "above_the_valence_band_eV": {"HSE06": 1.82, "screened hybrid": 2.16, "r²SCAN+rVV10": 1.55, "rev-vdW-DF2": 1.14, "r²SCAN+rVV10 with spin–orbit coupling": 1.55}, "below_the_conduction_band_eV": {"HSE06": 0.46, "screened hybrid": 0.69, "r²SCAN+rVV10": 0.36, "rev-vdW-DF2": 0.62, "r²SCAN+rVV10 with spin–orbit coupling": 0.36}}], "agreement_of_the_methods": "HSE06, r²SCAN+rVV10 and rev-vdW-DF2 agree on the sign of the formation energy from the elements, and span 0.25 eV, or 8% of the largest. HSE06, screened hybrid, r²SCAN+rVV10 and rev-vdW-DF2 agree on its charge at mid-gap, though a level lies close to there. From the vacuum, the 4 functionals' (+1/0) levels span 0.28 eV, or 12% of HSE06's gap. From the vacuum, the 4 functionals' (0/-1) levels span 0.57 eV, or 25% of HSE06's gap.", "states": [{"charge": 1, "method": "HSE06", "net_spin_μB": 0, "structure": "One S lies 0.15 Å outwards from a site of N, with 1 Si at 2.11 Å and 3 Mo at 2.25 Å. From it, that site's other neighbours are 1 N at 2.65 Å.", "Bader_charges_e": ["S -1.02"], "one_electron_levels_in_the_gap_eV": {"HSE06": [], "r²SCAN+rVV10 with spin–orbit coupling": []}, "charge_correction_eV": 1.14, "nearest_atoms": ["S 0.00 0.00 1.40", "Si 0.00 0.00 3.52", "Mo 0.00 -1.73 -0.04", "Mo -1.50 0.87 -0.04", "Mo 1.50 0.87 -0.04", "N 0.00 0.00 -1.24", "N 1.48 -0.86 3.62", "N 0.00 1.71 3.62", "N -1.48 -0.86 3.62", "N -1.44 2.50 1.24", "N 1.45 -2.50 1.24", "N 2.89 0.00 1.24", "N 1.44 2.51 1.24", "N -2.89 0.00 1.24", "N -1.45 -2.50 1.24"]}, {"charge": 0, "method": "HSE06", "net_spin_μB": 1, "structure": "One Si lies 1.13 Å outwards from a site of Si, with 3 N at 1.79 Å. One S lies 0.24 Å outwards from a site of N, with 3 Mo at 2.28 Å. From it, that site's other neighbours are 1 N at 2.72 Å. Those two sites are 1.74 Å apart, one above the other.", "largest_moments_μB": ["Si 0.66", "N 0.07", "N 0.07", "N 0.07"], "Bader_charges_e": ["Si +2.38", "S -0.73"], "one_electron_levels_in_the_gap_eV": {"HSE06": [], "r²SCAN+rVV10 with spin–orbit coupling": ["0.08: filled"]}, "nearest_atoms": ["Si 0.00 0.00 4.12", "S 0.00 0.00 1.48", "N 1.49 -0.86 3.61", "N -1.49 -0.86 3.62", "N 0.00 1.72 3.61", "Mo 0.00 -1.71 -0.03", "Mo -1.48 0.85 -0.03", "Mo 1.48 0.85 -0.03", "N 0.00 0.00 -1.24", "Si -1.43 2.49 2.99", "Si 1.44 -2.49 2.99", "Si 2.87 -0.01 2.99", "Si 1.43 2.49 2.99", "Si -1.44 -2.48 2.99", "Si -2.87 -0.01 2.99", "N -1.44 2.50 1.24", "N 1.45 -2.50 1.24", "N 2.89 0.00 1.24", "N 1.44 2.50 1.24", "N -1.45 -2.50 1.24", "N -2.89 0.00 1.24"], "next_states_found": [{"higher_by_eV": {"HSE06": 0.54}, "net_spin_μB": 1, "structure": "One S lies 0.14 Å outwards from a site of N, with 1 Si at 2.10 Å and 3 Mo at 2.25 Å. From it, that site's other neighbours are 1 N at 2.64 Å."}]}, {"charge": -1, "method": "HSE06", "net_spin_μB": 0, "structure": "One Si lies 1.54 Å outwards from a site of Si, with 3 N at 1.94 Å. One S lies 0.27 Å outwards from a site of N, with 3 Mo at 2.29 Å. From it, that site's other neighbours are 1 N at 2.75 Å. Those two sites are 1.74 Å apart, one above the other.", "Bader_charges_e": ["Si +1.63", "S -0.64"], "one_electron_levels_in_the_gap_eV": {"HSE06": ["0.47: filled, 58% on Si, 33% on N, 8% on Mo"], "r²SCAN+rVV10 with spin–orbit coupling": ["0.53 (×2): filled"]}, "charge_correction_eV": 1.2, "nearest_atoms": ["Si 0.00 0.00 4.53", "S 0.00 0.00 1.52", "N 1.49 -0.86 3.62", "N 0.00 1.72 3.62", "N -1.49 -0.86 3.62", "Mo 0.00 -1.70 -0.02", "Mo -1.47 0.85 -0.02", "Mo 1.47 0.85 -0.02", "N 0.00 0.00 -1.23", "Si -1.41 2.47 3.01", "Si 1.44 -2.46 3.01", "Si 2.85 -0.02 3.01", "Si 1.41 2.47 3.01", "Si -2.85 -0.02 3.01", "Si -1.44 -2.46 3.01", "N -1.44 2.51 1.25", "N 1.45 -2.50 1.25", "N 2.89 0.00 1.25", "N 1.44 2.51 1.25", "N -2.89 0.00 1.25", "N -1.45 -2.50 1.25"]}], "lowest_neutral_shapes_of_the_search": [{"method": "r²SCAN+rVV10, roughly, in the small cell", "above_the_lowest_eV": 0.0, "net_spin_μB": 1, "structure": "One Si lies 1.14 Å outwards from a site of Si, with 3 N at 1.79 Å. One S lies 0.24 Å outwards from a site of N, with 3 Mo at 2.29 Å. From it, that site's other neighbours are 1 N at 2.75 Å. Those two sites are 1.74 Å apart, one above the other."}, {"method": "r²SCAN+rVV10, roughly, in the small cell", "above_the_lowest_eV": 0.81, "net_spin_μB": 1, "structure": "One S lies 0.13 Å outwards from a site of N, with 1 Si at 2.10 Å and 3 Mo at 2.27 Å. From it, that site's other neighbours are 1 N at 2.65 Å."}], "run_times": ["r²SCAN+rVV10 single point in our DFT code (112 atoms): 21 s on 4 vCPUs (AMD EPYC).", "r²SCAN+rVV10 rough relaxations of the search, up to eight in turn, in our DFT code, 15 runs (112 atoms): 105 to 6,004 s each on 4 vCPUs (AMD EPYC 9755).", "relaxations with a learned potential, and not DFT (112 atoms): 6 s on one shared H100.", "r²SCAN+rVV10 single point in our DFT code, 5 runs (252 atoms): 46 to 306 s each on 16 vCPUs (AMD EPYC, AMD EPYC 9755).", "r²SCAN+rVV10 relaxation in our DFT code, 7 runs (252 atoms): 141 to 704 s each on 16 vCPUs (AMD EPYC 9755, Intel Xeon 6975P-C).", "HSE06 single point in our DFT code (252 atoms): 15 s on one H200.", "HSE06 relaxation in our DFT code, 7 runs (252 atoms): 15 to 36 s each on one H100.", "HSE06 search for a lower electronic state in our DFT code, 3 runs (252 atoms): 47 to 79 s each on one H100.", "r²SCAN+rVV10 search for a lower electronic state in our DFT code, 3 runs (252 atoms): 460 to 1,051 s each on 16 vCPUs (AMD EPYC 9755).", "screened hybrid single point in our DFT code (252 atoms): 31 s on one H200.", "screened hybrid single point with a search for a lower electronic state in our DFT code, 3 runs (252 atoms): 49 to 132 s each on one H100.", "rev-vdW-DF2 single point in our DFT code (252 atoms): 52 s on 16 vCPUs (AMD EPYC).", "rev-vdW-DF2 relaxation with a search for a lower electronic state in our DFT code, 3 runs (252 atoms): 192 to 477 s each on 16 vCPUs (AMD EPYC 9755).", "r²SCAN+rVV10 spin–orbit single point in our DFT code (252 atoms): 25 s on one H200.", "r²SCAN+rVV10 spin–orbit single point with a search for a lower electronic state in our DFT code, 3 runs (252 atoms): 26 to 44 s each on one H100."]}